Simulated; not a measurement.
{"formula": "PdSnGe", "space_group": "F-43m", "property": "orbital make-up of the electronic states", "method": {"name": "r²SCAN, with Löwdin's projections of the states", "program": "our DFT code", "known_error": "In our tests on 61 crystals, our DFT code and VASP agreed within 0.05 eV on a centre and 1 point on a share nine times in ten, but another choice of orbitals often changes a share by 10 to 60% of itself, and typically moves a centre by 0.1 eV, or by 0.3 for an early metal's d and 0.7 for a metal's p."}, "notes": ["Our DFT code projects the states on free atoms' orbitals, made orthogonal by Löwdin's method, and our own script averages over energy, so counts and shares are approximate.", "A shell's centre is the mean energy of the middle 80% of its filled states, over all its element's atoms, and its marks are the means around their 10% and 90% points. Its count includes its share of the bonds, so a formally empty shell has one too.", "Energies are from the Fermi level, and states are counted down to −12 eV, or −17 for Sn 5s, Sn 5p, Ge 4s and Ge 4p. A shell may have gaps between its marks, so its centre is a mean and needn't be a level. Weight in a distant band can pull a mark far out, and the centre too.", "Densities of states are of both spins, and are converged to about 5%, except beside narrow peaks and in dips. Those at the Fermi level are averaged over about 0.1 eV, so beside a steep edge they take in its tail.", "The rest of the states lies in shells that aren't named, such as most elements' outer s, or in no orbital, as between the atoms. Most metals' empty p shells aren't projected on, so their neighbours' counts and shares take in part of that weight.", "These states are calculated without spin–orbit coupling, which would split Sn 5p."], "structure": {"cell": {"a": 6.26}, "sites": [["Pd", "4a", 0, 0, 0], ["Sn", "4c", 0.25, 0.25, 0.25], ["Ge", "4d", 0.75, 0.75, 0.75]], "relaxed_in": "r²SCAN", "starting_structure": "a calculated one from the Alexandria database"}, "values": {"filled_shells": {"Pd 4d": {"electrons_per_atom": 9.3, "centre_eV": -3.93, "lower_mark_eV": -5.7, "upper_mark_eV": -2.3}, "Sn 5s": {"electrons_per_atom": 1.4, "centre_eV": -7.46, "lower_mark_eV": -10.4, "upper_mark_eV": -1.8}, "Sn 5p": {"electrons_per_atom": 2.3, "centre_eV": -3.79, "lower_mark_eV": -8.7, "upper_mark_eV": -0.8}, "Ge 4s": {"electrons_per_atom": 1.6, "centre_eV": -8.31, "lower_mark_eV": -10.7, "upper_mark_eV": -2.0}, "Ge 4p": {"electrons_per_atom": 2.6, "centre_eV": -3.57, "lower_mark_eV": -7.6, "upper_mark_eV": -0.7}}, "states_at_the_fermi_level_per_eV_per_atom": 0.34, "mean_states_per_eV_per_atom_in_ranges_from_the_fermi_level": {"−1.5 to 0 eV": 0.38, "−0.3 to 0 eV": 0.34, "0 to 0.3 eV": 0.35, "0 to 1.5 eV": 0.42}, "shares_at_the_fermi_level_percent": {"Ge 4p": 31, "Sn 5p": 26, "Pd 4d": 20, "Sn 5s": 10, "Ge 4s": 8, "the rest": 5}, "states_at_the_fermi_level_per_eV_per_atom_of_its_element": {"Pd 4d": 0.21, "Sn 5s": 0.11, "Sn 5p": 0.27, "Ge 4s": 0.082, "Ge 4p": 0.31}}, "ground_state": {"method": "r²SCAN", "program": "our DFT code", "energy_above_hull_meV_per_atom": 124, "magnetic_order": "none"}, "notes_on_the_results": {"notes": ["Within 1.5 eV of the Fermi level the density of states, per eV and atom and averaged over about 0.1 eV, is highest (0.58) at +0.75 eV. Within 1.5 eV of the Fermi level it is lowest (0.16) at the upper end of that range."]}, "run_times": {"this_property": ["Our DFT code, r²SCAN single point with density of states (3 atoms, 10×10×10 k-mesh, 18×18×18 k-mesh for the density of states): 12 s on 4 vCPUs (AMD EPYC)."]}}